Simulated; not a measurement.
{"formula": "Cu4SnP10", "space_group": "R3m", "property": "surface energy and band edges", "of": {"face": "(0 1 -1 2)", "terminations": ["half a plane of CuP2, with Cu2P2 at 1.30 Å beneath it as cut", "half a plane of CuP2, with Sn at 0.74 Å beneath it as cut"]}, "method": {"name": "r²SCAN on a slab, with HSE06 for the band edges that are marked so", "program": "dft", "known_error": "In our tests on ten faces, ionisation energies were on average 0.4 eV off in HSE06 and 0.8 in r²SCAN, and up to 1.1 and 1.7 too low (MgO), and seven faces' affinities 0.3 and 0.4 eV off on average, and up to 0.9 and 1.2; the surface energy is untested."}, "notes": ["The band edges given are the crystal's own.", "Broken P–P bonds may be left dangling, and a face that rebonds can have a far lower energy and other band edges.", "The surface stress is rough: in our test on one face of a metal, it went from 0.8 to 1.9 N/m with the mesh and the thickness.", "The cut leaves half of one plane on each side, and a face that ends in a whole plane can have very different values.", "The cut breaks 6.6 Cu–P (2.23 to 2.26 Å), 3.8 Cu–Sn (2.93 Å), 3.8 P–P (2.18 to 2.20 Å) and 0.9 Sn–P (2.74 Å) bonds per nm², for the two new faces together.", "The slab's two sides differ, so its energy and stress are their means, and any pair of numbers is in the order of the terminations.", "The slab is bare and stoichiometric. A learned potential (PET-OMat) chose its cut and starting positions, from which r²SCAN relaxed it, with its middle held. A reconstruction may have been missed.", "The values leave out spin–orbit coupling."], "caution": "Some of these results are doubtful; see the notes after them.", "values": {"mean_surface_energy_J_per_m2": 1.01, "ionisation_energy_eV": [5.45, 5.2], "electron_affinity_eV": [4.86, 4.6], "ionisation_energy_hse06_eV": [5.82, 5.39], "electron_affinity_hse06_eV": [4.78, 4.35], "work_function_eV": [5.17, 4.91], "mean_tensile_surface_stress_averaged_over_directions_N_per_m": 0.2, "outer_atoms_move_out_from_slab_middle_A": [{"P": 0.13, "Cu": -0.43}, {"P": {"least": 0.06, "greatest": 0.18}, "Cu": -0.34}]}, "structure": {"cell": {"a": 7.276, "c": 17.762}, "sites": [["Cu", "3a", 0, 0, 0], ["Cu", "9b", 0.1632, 0.8368, 0.2067], ["Sn", "3a", 0, 0, 0.4279], ["P", "3a", 0, 0, 0.873], ["P", "9b", 0.1631, 0.8369, 0.832], ["P", "9b", 0.1647, 0.8353, 0.7092], ["P", "9b", 0.1713, 0.8287, 0.3326]], "relaxed_in": "r²SCAN", "starting_structure": "a calculated one from the Materials Project", "slab": {"atoms": 90, "thickness_A": 15.4, "surface_cell": {"a": 7.26, "b": 14.55, "gamma": 90.0}}}, "ground_state": {"method": "r²SCAN", "program": "dft", "energy_above_hull_meV_per_atom": 0, "magnetic_order": "none"}, "notes_on_the_results": {"notes": ["Relaxing forms new Cu–P bonds of 2.19 Å in place of severed ones.", "It moves Cu atoms by up to 1.0 Å, so the values are of a face that has rearranged, and may no longer end as it was cut.", "The slab has next to no gap, because its faces have states of their own or charge passes between them. Moments or a larger reconstruction could open a gap and lower the energy.", "HSE06 was run on a mesh that is coarse for a slab with no gap, so its band edges are less sure.", "Another cut of this face gives 1.03 J/m², as the mean of its two sides.", "The remaining notes are on the crystal's structure and ground state.", "At its size, the gap in r²SCAN is typically 20 to 40% too narrow, by our tests, and can be under half the real one."]}, "run_times": {"this_property": ["The learned potential PET-OMat, first guess at the structure, which DFT may not use (15 atoms): 8 s on 4 vCPUs (AMD EPYC).", "The learned potential PET-OMat, screening and relaxations of candidate slabs, 5 runs (at most 128 atoms): from 46 s (1 face) to 7.6 min (12 faces) on 16 vCPUs, summing to 14 min.", "r²SCAN single point, 35 runs: from 16 s (45 atoms, 16 k-points, cell with vacuum) to 24 min (180 atoms, 20 k-points, cell with vacuum) on 16 vCPUs, summing to 1.8 h.", "r²SCAN single point, 7 runs: from 16 s (15 atoms, 96 k-points) to 3.2 min (15 atoms, 864 k-points) on 4 vCPUs, summing to 6.8 min.", "r²SCAN relaxation in a fixed cell, 15 runs (cell with vacuum): from 45 s (30 atoms, 25 k-points, 5 steps) to 16 min (180 atoms, 9 k-points, 10 steps) on 16 vCPUs (AMD EPYC), summing to 53 min.", "HSE06 single point with band energies (15 atoms, 4×4×4 k-mesh, bands at 2 k-points): 54 s on 16 vCPUs (AMD EPYC).", "r²SCAN single point with band energies (15 atoms, 4×4×4 k-mesh, bands at 1 k-point): 14 s on 4 vCPUs (AMD EPYC).", "r²SCAN single point with band energies, 3 runs (cell with vacuum): from 4.5 min (75 atoms, 48 k-points, bands at 17 k-points) to 23 min (180 atoms, 20 k-points, bands at 14 k-points) on 16 vCPUs (AMD EPYC), summing to 33 min.", "HSE06 single point, 4 runs (cell with vacuum): from 12 min (30 atoms, 9 k-points) to 1.8 h (60 atoms, 6 k-points) on 16 vCPUs (AMD EPYC), summing to 3.7 h.", "HSE06 single point, out of memory (120 atoms, 4 k-points, cell with vacuum): 21 s on 16 vCPUs (AMD EPYC).", "Together these used 115 vCPU-hours.", "These runs were for 7 cuts of its faces together."]}}